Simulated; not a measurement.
{"formula": "Na2AcPuO6", "space_group": "P2_1/c", "property": "magnetic ground state among collinear orders", "method": {"name": "r²SCAN", "program": "dft", "known_error": "On compounds of Ce, Yb and the actinides in our tests, it told rightly whether a magnet has a net moment or is an antiferromagnet in 29 of 41, and gave moments to 30 of 43 that have no magnetic order."}, "notes": ["The moments are spins alone, and a site's is that within a sphere whose radius is about 0.4 of its atom's shortest bond.", "A label such as O1 counts that element's sites, in the structure's order.", "The values with spin–orbit coupling rest on a further run, with no atom moved and the spins started along c. All the others leave it out. A small change in an actinide's spin doesn't show that the coupling matters little.", "A partly filled 5f shell has several states in r²SCAN, and a calculation can end in one that is up to 0.1 eV per atom above the lowest, with another gap and another ranking of the magnetic orders.", "The moments on plutonium are the spins alone, without the orbital moment, which opposes the spin and is usually as large or larger. The real moments on plutonium, and their order, may be quite different, or they may vanish.", "r²SCAN puts the filled 5f levels of plutonium too high and the empty ones too low, so the real gap may be much wider than r²SCAN's, as it was by 1.5 to 2 eV in our tests of three dioxides.", "With spin–orbit coupling a gap in r²SCAN is usually too narrow, so it needn't be nearer the real one than the gap without."], "caution": "Some of these results are doubtful; see the notes after them.", "structure": {"cell": {"a": 5.8, "b": 6.097, "c": 10.201, "beta": 124.34}, "sites": [["Na", "4e", 0.2315, 0.0389, 0.7329], ["Ac", "2a", 0, 0, 0], ["Pu", "2d", 0.5, 0, 0.5], ["O", "4e", 0.1658, 0.1578, 0.4583], ["O", "4e", 0.2672, 0.7253, 0.4177], ["O", "4e", 0.3944, 0.0793, 0.2805]], "relaxed_in": "r²SCAN", "starting_structure": "a calculated one from the Alexandria database"}, "values": {"magnetic_order": "antiferromagnetic", "kind_of_order_is_decided_in_this_method": true, "net_moment_μB_per_formula_unit": 0.0, "site_moments_μB": {"Pu": [1.17, -1.17], "O1": [0.06, -0.06], "O2": [0.07, -0.07], "O3": [0.06, -0.06]}, "with_spin_orbit": {"sizes_of_spin_moments_μB": {"Pu": 1.08}}, "without_it_on_the_same_k_points": {"sizes_of_spin_moments_μB": {"Pu": 1.17}}, "list_of_orders": [{"order": "the ground state's order (spins opposed in all of the Pu–Pu pairs at 5.80 Å, none at 5.94 Å, all at 5.96 Å and none at 6.10 Å)", "energy_meV_per_magnetic_atom": -0.9}, {"order": "spins opposed in all of the Pu–Pu pairs at 5.80 Å, all at 5.94 Å, none at 5.96 Å and none at 6.10 Å", "energy_meV_per_magnetic_atom": -0.7}, {"order": "spins opposed in none of the Pu–Pu pairs at 5.80 Å, half at 5.94 Å, half at 5.96 Å and all at 6.10 Å", "energy_meV_per_magnetic_atom": -0.6}, {"order": "spins opposed in all of the Pu–Pu pairs at 5.80 Å, half at 5.94 Å, half at 5.96 Å and none at 6.10 Å", "energy_meV_per_magnetic_atom": -0.6}, {"order": "parallel spins", "energy_meV_per_magnetic_atom": 0}]}, "ground_state": {"method": "r²SCAN", "program": "dft", "energy_above_hull_meV_per_atom": 28}, "notes_on_the_results": {"notes": ["By their coarse meshes of k-points, the list's energies can be several meV off.", "The lowest orders that were compared lie within 1 meV per magnetic atom of each other, so in this method the crystal would order only below about 10 K, if at all, unless other pairs of spins couple more strongly.", "Spins are opposed in all of the Pu–Pu pairs at 5.80 Å and in none at 5.94 Å. The spins form alternating (100) layers, 4.8 Å apart.", "This is the lowest state found from nine collinear starts. The list's distances and energies, per Pu, are from rougher runs with fewer k-points, on the structure relaxed from parallel spins. With the full k-points, and relaxed only where that promised a gain, this state lies 0.9 meV per Pu below parallel spins. Relaxing this order promised next to no gain, so its structure is the one to which the parallel start relaxed. The list leaves out further states, from −0.1 up.", "The ground state's band edges weren't searched for again with spin–orbit coupling, so its gap with that may be too wide."]}}